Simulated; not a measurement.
{"formula": "Ba2ScGaTe5", "space_group": "Cmc2_1", "property": "orbital make-up of the electronic states", "method": {"name": "r²SCAN+rVV10, with Löwdin's projections of the states", "program": "our DFT code", "known_error": "In our tests on 61 crystals, our DFT code and VASP agreed within 0.05 eV on a centre and 1 point on a share nine times in ten, but another choice of orbitals often changes a share by 10 to 60% of itself, and typically moves a centre by 0.1 eV, or by 0.3 for an early metal's d and 0.7 for a metal's p."}, "notes": ["Our DFT code projects the states on free atoms' orbitals, made orthogonal by Löwdin's method, and our own script averages over energy, so counts and shares are approximate.", "A shell's centre is the mean energy of the middle 80% of its filled states, over all its element's atoms, and its marks are the means around their 10% and 90% points. Its count includes its share of the bonds, so a formally empty shell has one too.", "Energies are from the valence-band top, and states are counted down to −17 eV. A shell may have gaps between its marks, so its centre is a mean and needn't be a level. Weight in a distant band can pull a mark far out, and the centre too.", "The shares of the highest filled and the lowest empty state are means over any states that are degenerate with them. Those within 0.3 eV can differ, since a flatter band nearby can outweigh that state.", "The rest of the states lies in shells that aren't named, such as most elements' outer s, or in no orbital, as between the atoms. Most metals' empty p shells aren't projected on, so their neighbours' counts and shares take in part of that weight.", "The empty d shell of Ba is projected on for the shares, and not for the counts.", "The d shells of Ba and Sc are wide enough to take in part of the neighbours' states, so their weight in the filled states can be too high.", "These states are calculated without spin–orbit coupling, which would split Ba 5p and Te 5p.", "The remaining notes are on the crystal's structure and ground state.", "Without spin–orbit coupling, a narrow gap in r²SCAN+rVV10 of a compound of Sb, Te, Hg or Tl can be too wide as well as too narrow.", "With spin–orbit coupling a gap in r²SCAN+rVV10 is usually too narrow, so it needn't be nearer the real one than the gap without."], "values": {"filled_shells": {"Ba 5p": {"electrons_per_atom": 6.0, "centre_eV": -13.03, "lower_mark_eV": -13.2, "upper_mark_eV": -12.4}, "Sc 3d": {"electrons_per_atom": 1.6, "centre_eV": -1.89, "lower_mark_eV": null, "upper_mark_eV": -1.0}, "Ga 4s": {"electrons_per_atom": 1.2, "centre_eV": -6.88, "lower_mark_eV": -11.5, "upper_mark_eV": -4.5}, "Ga 4p": {"electrons_per_atom": 1.9, "centre_eV": null, "lower_mark_eV": null, "upper_mark_eV": -1.7}, "Te 5s": {"electrons_per_atom": 1.8, "centre_eV": -10.36, "lower_mark_eV": -11.6, "upper_mark_eV": -8.4}, "Te 5p": {"electrons_per_atom": 4.9, "centre_eV": -1.86, "lower_mark_eV": -3.7, "upper_mark_eV": -0.7}}, "shares_within_0.3_eV_of_the_valence_band_top_percent": {"Te 5p": 89, "Ba 5d": 4, "Sc 3d": 3, "Ga 4p": 1, "Te 5s": 1, "the rest": 2}, "shares_within_0.3_eV_of_the_conduction_band_bottom_percent": {"Te 5p": 35, "Ga 4s": 31, "Ga 4p": 10, "Ba 5d": 7, "Sc 3d": 5, "Te 5s": 5, "the rest": 7}, "shares_of_the_highest_filled_state_percent": {"Te 5p": 93, "Sc 3d": 2, "Ba 5d": 1, "Ga 4p": 1, "the rest": 2}, "shares_of_the_lowest_empty_state_percent": {"Te 5p": 34, "Ga 4s": 33, "Ga 4p": 10, "Te 5s": 8, "Ba 5d": 7, "Sc 3d": 3, "the rest": 5}}, "structure": {"cell": {"a": 4.399, "b": 19.975, "c": 14.022}, "sites": [["Ba", "4a", 0, 0.1223, 0], ["Ba", "4a", 0, 0.13, 0.3682], ["Sc", "4a", 0, 0.2064, 0.6649], ["Ga", "4a", 0, 0.4392, 0.259], ["Te", "4a", 0, 0.0497, 0.6491], ["Te", "4a", 0, 0.2957, 0.029], ["Te", "4a", 0, 0.3101, 0.3124], ["Te", "4a", 0, 0.348, 0.6824], ["Te", "4a", 0, 0.5016, 0.4194]], "relaxed_in": "r²SCAN+rVV10", "starting_structure": "a calculated one from the Alexandria database"}, "ground_state": {"method": "r²SCAN+rVV10", "program": "our DFT code", "energy_above_hull_meV_per_atom": 6, "magnetic_order": "none"}, "notes_on_the_results": {"notes": ["Part of Ga 4p lies far down, among the s bands, which pull its lower mark down to −10.9 eV, and can pull its centre too, which comes out at −4.79 eV, so neither is given as a value.", "Part of Sc 3d lies far down, among the s bands, which pull its lower mark down to −6.3 eV, so that isn't given as a value.", "The highest energy at which Ba 5p holds most of the states is −12.77 eV, and the next band begins 0.90 eV above that."]}, "run_times": {"this_property": ["Our DFT code, r²SCAN+rVV10 single point with density of states, 2 runs (18 atoms, 147 k-points, 676-point k-mesh for the density of states): 4.4 to 4.7 min each on 16 vCPUs (AMD EPYC).", "Of these, the runs added for the analysis of the shells (methods run: r²SCAN+rVV10) used 76 vCPU-minutes.", "Of these, the runs added for the analysis of the band edges (methods run: r²SCAN+rVV10) used 70 vCPU-minutes.", "A calculation may also rest on runs that weren't added for it."]}}